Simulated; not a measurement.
{"formula": "ZnS", "space_group": "P3m1", "property": "orbital make-up of the electronic states", "method": {"name": "r²SCAN, with Löwdin's projections of the states", "program": "our DFT code", "known_error": "In our tests on 61 crystals, our DFT code and VASP agreed within 0.05 eV on a centre and 1 point on a share nine times in ten, but another choice of orbitals often changes a share by 10 to 60% of itself, and typically moves a centre by 0.1 eV, or by 0.3 for an early metal's d and 0.7 for a metal's p."}, "notes": ["Our DFT code projects the states on free atoms' orbitals, made orthogonal by Löwdin's method, and our own script averages over energy, so counts and shares are approximate.", "A shell's centre is the mean energy of the middle 80% of its filled states, over all its element's atoms, and its marks are the means around their 10% and 90% points. Its count includes its share of the bonds, so a formally empty shell has one too.", "In our tests against measurement (in arXiv:1505.05245 and arXiv:2007.11150), r²SCAN put the d states of Zn and Cd 1.6 to 3.2 eV too high.", "Energies are from the valence-band top, and states are counted down to −17 eV. A shell may have gaps between its marks, so its centre is a mean and needn't be a level. Weight in a distant band can pull a mark far out, and the centre too.", "The shares of the highest filled and the lowest empty state are means over any states that are degenerate with them. Those within 0.3 eV can differ, since a flatter band nearby can outweigh that state.", "The remaining notes are on the crystal's structure and ground state.", "The gap in r²SCAN is typically 20 to 30% too narrow, by our tests."], "caution": "Some of these results are doubtful; see the notes after them.", "structure": {"cell": {"a": 3.81, "c": 74.755}, "sites": [["Zn", "1a", 0, 0, 0], ["Zn", "1a", 0, 0, 0.0834], ["Zn", "1a", 0, 0, 0.1667], ["Zn", "1a", 0, 0, 0.2501], ["Zn", "1a", 0, 0, 0.3751], ["Zn", "1a", 0, 0, 0.5001], ["Zn", "1a", 0, 0, 0.6251], ["Zn", "1a", 0, 0, 0.7501], ["Zn", "1a", 0, 0, 0.8751], ["Zn", "1b", "1/3", "2/3", 0.0417], ["Zn", "1b", "1/3", "2/3", 0.2084], ["Zn", "1b", "1/3", "2/3", 0.3334], ["Zn", "1b", "1/3", "2/3", 0.4168], ["Zn", "1b", "1/3", "2/3", 0.5834], ["Zn", "1b", "1/3", "2/3", 0.6668], ["Zn", "1b", "1/3", "2/3", 0.8334], ["Zn", "1b", "1/3", "2/3", 0.9168], ["Zn", "1c", "2/3", "1/3", 0.1251], ["Zn", "1c", "2/3", "1/3", 0.2917], ["Zn", "1c", "2/3", "1/3", 0.4584], ["Zn", "1c", "2/3", "1/3", 0.5418], ["Zn", "1c", "2/3", "1/3", 0.7084], ["Zn", "1c", "2/3", "1/3", 0.7918], ["Zn", "1c", "2/3", "1/3", 0.9584], ["S", "1a", 0, 0, 0.0312], ["S", "1a", 0, 0, 0.1146], ["S", "1a", 0, 0, 0.198], ["S", "1a", 0, 0, 0.2813], ["S", "1a", 0, 0, 0.4063], ["S", "1a", 0, 0, 0.5313], ["S", "1a", 0, 0, 0.6563], ["S", "1a", 0, 0, 0.7813], ["S", "1a", 0, 0, 0.9063], ["S", "1b", "1/3", "2/3", 0.073], ["S", "1b", "1/3", "2/3", 0.2397], ["S", "1b", "1/3", "2/3", 0.3646], ["S", "1b", "1/3", "2/3", 0.448], ["S", "1b", "1/3", "2/3", 0.6146], ["S", "1b", "1/3", "2/3", 0.698], ["S", "1b", "1/3", "2/3", 0.8646], ["S", "1b", "1/3", "2/3", 0.948], ["S", "1c", "2/3", "1/3", 0.1563], ["S", "1c", "2/3", "1/3", 0.323], ["S", "1c", "2/3", "1/3", 0.4896], ["S", "1c", "2/3", "1/3", 0.573], ["S", "1c", "2/3", "1/3", 0.7396], ["S", "1c", "2/3", "1/3", 0.823], ["S", "1c", "2/3", "1/3", 0.9896]], "relaxed_in": "r²SCAN", "starting_structure": "a calculated one from the Materials Project"}, "values": {"filled_shells": {"Zn 3d": {"electrons_per_atom": 10.0, "centre_eV": -6.13, "lower_mark_eV": -6.5, "upper_mark_eV": -5.2}, "S 3p": {"electrons_per_atom": 5.2, "centre_eV": -2.63, "lower_mark_eV": -5.8, "upper_mark_eV": -0.9}}, "shares_within_0.3_eV_of_the_valence_band_top_percent": {"S 3p": 88, "Zn 3d": 10, "the rest": 2}, "shares_within_0.3_eV_of_the_conduction_band_bottom_percent": {"S 3p": 5, "the rest": 95}, "shares_of_the_highest_filled_state_percent": {"S 3p": 89, "Zn 3d": 10, "the rest": 1}, "shares_of_the_lowest_empty_state_percent": {"the rest": 100}}, "ground_state": {"method": "r²SCAN", "program": "our DFT code", "energy_above_hull_meV_per_atom": 0, "magnetic_order": "none"}, "notes_on_the_results": {"notes": ["The rest of the states lies in shells that aren't named, such as most elements' outer s, or in no orbital, as between the atoms. At the conduction-band bottom it is so large that the named shells are a poor description. Most metals' empty p shells aren't projected on, so their neighbours' counts and shares take in part of that weight."]}, "run_times": {"this_property": ["Our DFT code, r²SCAN single point with density of states (48 atoms, 192 k-points, 867-point k-mesh for the density of states): 13 min on 16 vCPUs (Intel Xeon)."]}}